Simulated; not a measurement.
{"material": "amorphous Ge₄₃Se₅₇", "family": "selector and phase-change alloys", "design": {"base": "Ge", "second": "Se", "second_percent": 57, "third": null, "third_percent": 0, "fourth": null, "fourth_percent": 0}, "nominal_atomic_percent": {"Ge": 43.0, "Se": 57.0}, "method": "One cell of this glass, which learned potentials quenched from the melt and DFT then relaxed. One cell's values scatter about the glass's. The melts were cooled under a load, which was chosen to bring six trial glasses near their measured densities. So fast a quench leaves more disorder than a real glass has, and the composition may really crystallise or unmix. VASP then calculated the cells in r²SCAN+rVV10 at one k-point, without spin. A learned potential proposes how the ions follow a strain or a field, and directions in which it slides are pinned. That can leave one cell's modulus a fifth too high. The moduli are Voigt's averages, an upper bound. Neighbours are counted within 0.4 Å of the sum of their covalent radii but not across four-membered rings, and their means are over the atoms. The mean bond length averages each kind of bond's median. The formation energy is from the elements' crystals and molecules, with no correction. The electrons' responses are plain r²SCAN's. The spectrum is of independent electrons on a finer mesh, with the empty bands raised by HSE06's shift. Tauc's line is fitted where α is 100,000 to 400,000 per cm. The index is at 1550 nm, from that spectrum alone. The index leaves out the defects' absorption, below the Tauc gap or under 0.25 eV in r²SCAN. A nearly gapless cell's index can be a fifth from the others'.", "check_against_measurements": {"summary": "Against measurements on chalcogenide films and glasses, this method's mean error, and its root-mean-square error in a change, were: density 3% low and 4% (32 cases, and 1 with no value); Young's modulus 14% low and 20% (32 cases); index 7% high and 11% (18 cases); dielectric constant κ 4% high and 24% (8 cases, and 2 with no value); Tauc gap 22% low and 29% (27 cases). Over amorphous materials of all sorts, they were 1% high and 2% for 50 bond lengths, and 1% high and 13% for 53 coordination numbers. Between like materials the Tauc gap did no better than predicting no change. There were too few cases to judge dielectric constant κ. No formation energy or thermal conductivity was compared.", "properties": {"density": {"bar": "met", "least_change_taken_as_resolved": "10%"}, "Young's modulus": {"bar": "missed, with an error in a change of 20%, against a bar of 13% and 44% for predicting no change", "least_change_taken_as_resolved": "22%"}, "refractive index": {"bar": "missed, with an error in a change of 11%, against a bar of 3.5% and 22% for predicting no change", "least_change_taken_as_resolved": "13%"}, "mean bond length": {"bar": "missed, with an error in a change of 2.7% among films, against a bar of 2% and 22% for predicting no change", "least_change_taken_as_resolved": "4%"}, "mean coordination number": {"bar": "missed, with an error in a change of 13% (15% among films), against a bar of 10% and 69% for predicting no change", "least_change_taken_as_resolved": "17%"}}, "failed": {"Tauc gap, between like materials": "an error in a change of 29%, against a bar of 9% and 24% for predicting no change"}}, "atoms_in_the_cell": {"Ge": 43, "Se": 57}, "density_g_per_cm3": 4.599, "youngs_modulus_gpa": 24.28, "mean_coordination": 2.86, "mean_bond_length_angstrom": 2.437, "formation_energy_ev_per_atom": -0.166, "static_dielectric_constant": 15.4, "refractive_index": 2.969, "tauc_gap_ev": 1.299, "bulk_modulus_gpa": 18.683, "shear_modulus_gpa": 9.459, "electronic_dielectric_constant": 8.413, "hse06_gap_between_levels_at_gamma_ev": 1.559, "failures": [], "structure_from_the_learned_potential": {"cubic_cell_side_angstrom": 13.939, "positions_angstrom": {"Ge": [[10.504, 12.395, 7.052], [13.761, 1.691, 9.572], [2.687, 1.628, 7.547], [4.326, 8.392, 10.446], [5.792, 6.409, 8.179], [11.827, 13.409, 2.403], [3.848, 0.003, 2.032], [10.68, 9.447, 1.751], [3.939, 2.369, 13.083], [12.979, 0.591, 5.904], [4.864, 13.245, 4.987], [7.162, 7.435, 3.814], [11.123, 6.058, 0.485], [7.186, 12.384, 7.702], [0.823, 8.646, 6.937], [4.086, 8.574, 5.713], [10.459, 1.707, 13.835], [8.039, 10.4, 11.822], [11.103, 11.718, 13.448], [5.571, 1.725, 2.997], [12.91, 3.727, 11.296], [8.908, 0.338, 9.747], [11.742, 5.864, 10.717], [6.339, 5.161, 4.686], [3.202, 3.445, 10.698], [9.555, 10.17, 9.51], [3.458, 9.098, 0.646], [1.21, 4.461, 0.076], [3.12, 6.411, 4.878], [9.038, 4.302, 7.704], [13.423, 9.013, 10.24], [10.609, 6.12, 3.687], [2.946, 13.792, 10.043], [0.618, 11.092, 1.628], [11.979, 3.215, 3.094], [7.281, 1.289, 13.905], [8.762, 3.724, 11.285], [2.709, 4.347, 3.137], [6.306, 8.295, 0.025], [1.786, 11.075, 12.107], [11.581, 8.858, 8.656], [13.396, 4.137, 6.76], [2.949, 2.142, 5.113]], "Se": [[12.766, 4.037, 13.79], [4.655, 5.898, 10.174], [9.983, 9.387, 13.133], [12.573, 0.412, 0.377], [7.352, 3.583, 13.197], [7.515, 3.089, 9.394], [5.158, 0.261, 13.496], [3.691, 11.683, 10.798], [8.635, 10.503, 7.209], [6.932, 12.704, 9.981], [1.819, 12.478, 0.092], [10.806, 12.278, 9.558], [7.823, 1.388, 2.257], [13.715, 11.298, 10.9], [1.485, 3.411, 8.688], [5.018, 11.887, 6.904], [8.024, 3.765, 5.415], [11.313, 4.411, 5.215], [9.973, 12.054, 1.837], [12.885, 7.525, 12.001], [12.863, 10.004, 0.395], [1.737, 5.138, 11.828], [1.431, 8.087, 9.184], [4.596, 1.135, 8.942], [8.082, 6.563, 8.026], [4.596, 5.047, 6.46], [5.297, 4.215, 2.694], [5.253, 8.719, 7.881], [8.876, 13.882, 12.815], [9.785, 4.53, 2.097], [11.993, 2.036, 7.726], [5.351, 10.477, 0.212], [9.328, 7.789, 4.798], [13.617, 12.251, 3.478], [6.873, 8.157, 11.633], [9.479, 5.962, 11.548], [11.627, 6.471, 8.395], [1.346, 13.627, 8.226], [5.874, 1.416, 5.383], [2.204, 9.592, 2.598], [2.337, 10.211, 5.969], [10.795, 2.341, 11.355], [1.984, 1.193, 11.771], [12.619, 9.67, 6.652], [8.059, 7.755, 1.563], [2.106, 8.791, 12.65], [5.773, 9.342, 4.167], [1.601, 6.097, 1.671], [5.526, 12.335, 2.946], [2.573, 13.699, 4.562], [0.864, 6.619, 5.654], [2.214, 2.472, 1.002], [12.369, 7.088, 2.511], [0.378, 2.535, 4.973], [11.029, 1.006, 4.089], [4.474, 6.961, 0.687], [8.628, 0.193, 6.999]]}}, "structure_relaxed_by_dft": {"cubic_cell_side_angstrom": 14.015, "positions_angstrom": {"Ge": [[10.83, 13.126, 7.046], [13.655, 1.118, 9.474], [2.63, 1.669, 7.697], [4.64, 7.878, 11.577], [5.563, 6.243, 8.635], [12.038, 13.57, 2.228], [3.791, 0.121, 2.072], [11.022, 9.645, 2.034], [3.541, 2.23, 12.694], [13.287, 0.761, 5.603], [4.848, 13.376, 5.006], [7.179, 7.403, 3.894], [11.143, 6.21, 0.478], [7.226, 12.238, 7.671], [0.715, 8.444, 6.914], [4.212, 8.25, 6.107], [10.569, 1.724, 13.847], [8.437, 10.826, 11.46], [11.087, 11.653, 13.522], [5.592, 1.812, 2.944], [13.088, 3.793, 11.321], [8.867, 0.297, 9.822], [11.784, 5.885, 10.574], [6.233, 5.255, 4.75], [3.432, 3.93, 10.68], [9.674, 10.341, 9.236], [3.445, 9.224, 0.583], [1.292, 4.705, 0.044], [3.859, 5.854, 5.422], [8.934, 4.408, 7.616], [13.405, 9.076, 10.188], [10.667, 6.146, 3.733], [2.868, 13.666, 10.062], [0.724, 11.063, 1.609], [12.209, 3.421, 3.037], [7.265, 1.39, 13.88], [8.856, 3.685, 11.262], [2.916, 4.459, 3.244], [6.594, 8.761, 0.068], [1.737, 11.09, 12.152], [11.65, 8.996, 8.529], [13.571, 4.698, 6.808], [3.001, 2.338, 5.272]], "Se": [[12.908, 4.289, 13.795], [5.534, 5.58, 10.955], [10.01, 9.411, 13.732], [12.728, 0.452, 0.162], [7.549, 3.674, 13.265], [7.586, 2.954, 9.412], [5.098, 0.456, 13.443], [3.588, 11.51, 10.71], [8.508, 10.345, 7.137], [6.981, 12.476, 10.074], [1.904, 12.471, 0.091], [10.893, 12.463, 9.478], [7.803, 1.32, 2.166], [13.729, 11.336, 10.94], [1.1, 3.099, 8.893], [4.982, 11.992, 6.933], [7.985, 3.809, 5.356], [11.455, 4.45, 5.218], [10.127, 12.269, 1.819], [12.663, 7.665, 11.931], [12.972, 10.019, 0.417], [1.809, 5.424, 11.859], [1.225, 7.96, 9.188], [4.519, 1.077, 9.172], [7.673, 6.559, 7.758], [3.99, 4.775, 7.591], [5.433, 4.275, 2.575], [4.764, 8.477, 8.463], [8.862, 0.005, 12.832], [9.865, 4.594, 2.099], [11.85, 1.445, 7.552], [5.229, 10.728, 0.091], [9.4, 7.78, 4.857], [13.802, 12.38, 3.359], [7.243, 8.545, 11.78], [9.491, 5.944, 11.337], [11.513, 6.616, 8.268], [1.352, 13.568, 8.144], [5.915, 1.462, 5.344], [2.352, 9.618, 2.658], [2.41, 9.846, 5.996], [10.944, 2.371, 11.379], [1.735, 0.776, 11.809], [12.76, 9.778, 6.571], [8.12, 8.317, 1.831], [1.859, 8.841, 12.86], [5.809, 9.229, 4.624], [1.781, 6.244, 1.721], [5.32, 12.368, 2.958], [2.568, 13.975, 4.578], [0.786, 6.515, 5.555], [2.251, 2.633, 0.732], [12.421, 7.12, 2.487], [0.468, 2.921, 5.099], [11.291, 1.144, 3.902], [4.733, 7.185, 0.219], [8.477, 0.173, 7.103]]}}, "run_times": ["melt and quench on a learned NEP in LAMMPS, and an anneal on PET-MAD-S 1.6, 6 runs (100 atoms): 814 to 898 s each on 4 vCPUs (Intel Xeon).", "r²SCAN+rVV10 relaxation in VASP, 6 runs (100 atoms): 328 to 1,260 s each on 16 vCPUs (AMD EPYC, Intel Xeon).", "r²SCAN response to a field in VASP, 4 runs (100 atoms): 1,115 to 2,307 s each on 16 vCPUs (AMD EPYC, Intel Xeon).", "r²SCAN+rVV10 force constants in VASP, 4 runs (100 atoms): 398 to 4,824 s each on 16 vCPUs (AMD EPYC, Intel Xeon).", "r²SCAN+rVV10 elastic constants in VASP, 6 runs (100 atoms): 654 to 1,059 s each on 16 vCPUs (AMD EPYC, Intel Xeon).", "HSE06 levels in VASP, 4 runs (100 atoms): 117 to 226 s each on 16 vCPUs (AMD EPYC, Intel Xeon).", "r²SCAN optical spectrum in VASP, 4 runs (100 atoms): 336 to 565 s each on 16 vCPUs (AMD EPYC, Intel Xeon)."]}